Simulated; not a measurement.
{"formula": "Sr2GdMoO6", "space_group": "P2_1/c", "property": "altermagnetism and spin splitting", "method": {"name": "r²SCAN+U (U = 2.7 eV on Mo)", "program": "dft", "known_error": "Its classing of a given order agreed with a second analysis for all 137 antiferromagnets in our tests, so it is as sure as the calculated order and structure."}, "notes": ["These values belong to the calculated collinear order, which may well not be the real one, and another order would have others.", "The remaining notes are on the crystal's structure and ground state.", "The gap in r²SCAN+U may be too narrow, but a U on Mo or W can also open a gap in a crystal that is really a metal.", "r²SCAN+U can choose the wrong magnetic order, or give one to a crystal that really has none."], "values": {"is_altermagnet": false, "largest_spin_moment_within_a_sphere_μB": 6.83, "best_other_order_less_best_altermagnet_meV_per_magnetic_atom": -1.5}, "structure": {"cell": {"a": 5.849, "b": 5.948, "c": 10.002, "beta": 125.39}, "sites": [["Sr", "4e", 0.2657, 0.0386, 0.7504], ["Gd", "2a", 0, 0, 0], ["Mo", "2d", 0.5, 0, 0.5], ["O", "4e", 0.1866, 0.023, 0.2744], ["O", "4e", 0.2761, 0.7022, 0.0453], ["O", "4e", 0.3518, 0.2299, 0.0508]], "relaxed_in": "r²SCAN+U (U = 2.7 eV on Mo)", "starting_structure": "a calculated one from the Materials Project"}, "ground_state": {"method": "r²SCAN+U", "program": "dft", "energy_above_hull_meV_per_atom": 10, "magnetic_order": "antiferromagnetic"}, "notes_on_the_results": {"notes": ["In the calculated order, Mo spins are opposed in half of the Mo–Mo pairs at 5.82 Å and in 2/3 at 5.85 Å. In the calculated order, Gd spins are opposed in half of the Gd–Gd pairs at 5.82 Å and in 2/3 at 5.85 Å. The real crystal's pattern can be another.", "It isn't an altermagnet, since a translation takes one spin's atoms to the other's, which makes the two spins' bands the same at every k-point. Of the orders that were searched, the best altermagnet lies 1.5 meV per Gd or Mo atom higher."]}}